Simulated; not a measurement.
{"formula": "MnGaTaO6", "space_group": "P4_2nm", "property": "lattice thermal conductivity", "of": {"temperature_K": 300}, "method": {"name": "the phonons' Boltzmann equation with three-phonon, four-phonon and isotope scattering but none by spins, and wave-like tunnelling between branches, on forces from r²SCAN+U", "program": "The DFT code, phono3py 4.13 and FourPhonon 1.3, with our own scripts for the force constants", "known_error": "In our test of r²SCAN near 300 K on 44 crystals that are bonded in three dimensions, it lay typically 13% above single crystals' measured values and 50% above polycrystals', and one in ten was off by a factor of 2. None of those was a metal or a magnet, or held hydrogen."}, "notes": ["The conductivity is a mean over directions, for the perfect lattice as it is at 0 K, whether or not that survives to this temperature.", "The force constants were fitted to the forces in 40 randomly displaced supercells, with Born charges found by perturbation theory with PBEsol+U, on the crystal as relaxed in that, with a U of 3.9 eV on Mn.", "The forces are those of the antiferromagnetic state that was calculated, at 0 K. Heat that the spins carry is left out, and so is their scattering of phonons. That scattering would lower the lattice's part, above all where the spins are disordered. In our test at 300 K, MnF₂, MnO and MnTe, and NiO and Fe₂O₃ with a U, came out at 0.7 to 1.4 times their measured conductivities, but Cr₂O₃ at 3.4 times.", "The strongest bonds set the cubic forces' share, which says little of a loosely held atom.", "The carriers' medians are weighted by the heat that each mode carries, and that of the free path needn't be the product of the other two. These medians follow whichever modes still carry the heat, so more scattering can raise them.", "Branches are counted from the lowest at each wavevector.", "The phonons' mesh has 405 wavevectors, and a listed mode's share of the heat is that of all its equivalent wavevectors together. The modes nearest Γ also stand for the longer waves that the mesh misses, so their shares, and those of the lowest frequencies, depend on the mesh.", "Tunnelling between branches is in the conductivity, and is left out of the shares of the heat and of the medians.", "The crystal is taken as perfectly ordered, and any mixing of its elements on one kind of site, as in a solid solution, would usually lower the conductivity, and greatly if their masses differ widely.", "The heat capacity and the diffusivity too are the vibrations' alone.", "Wavevectors q are in the reciprocal axes of the conventional cell.", "The values leave out spin–orbit coupling.", "The remaining notes are on the crystal's structure and ground state.", "In our tests on oxides, the gap in r²SCAN with a U missed measured ones by 0.5 eV on average, and was about as often too wide as too narrow.", "r²SCAN+U can choose the wrong magnetic order, or give one to a crystal that really has none."], "values": {"conductivity_W_per_m_K": 10, "conductivity_by_axis_W_per_m_K": {"a": 10, "b": 10, "c": 10}, "isotopically_pure_conductivity_W_per_m_K": 10, "conductivity_in_100_nm_grains_W_per_m_K": 6.0, "conductivity_by_axis_within_one_100_nm_grain_W_per_m_K": {"a": 6.2, "b": 6.2, "c": 5.5}, "frequency_below_which_heat_is_carried_in_100_nm_grains_cm-1": {"50%": 97, "90%": 281}, "percent_of_heat_by_the_lowest_three_branches_in_100_nm_grains": 53, "lattice_thermal_diffusivity_mm2_per_s": 3.5, "isochoric_heat_capacity_MJ_per_m3_K": 2.94, "heat_carriers": {"median_free_path_nm": 62, "median_speed_km_per_s": 3.5, "median_lifetime_ps": 16, "percent_of_heat_capacity_that_carries_half_the_heat": 0.6}, "frequency_below_which_heat_is_carried_cm-1": {"50%": 65, "90%": 211}, "percent_of_heat_by_frequency_cm-1": {"0 to 50": 26, "50 to 100": 43, "100 to 150": 16, "150 to 200": 4, "200 to 250": 4, "250 to 300": 2, "over 300": 5}, "percent_of_heat_by_branch": {"1": 33, "2": 17, "3": 20, "4": 4, "5": 9, "6": 3, "7 to 54": 15}, "modes_that_carry_the_most_heat": [{"branch": 3, "at": "q = (1/9, 0, 0)", "equivalent_wavevectors": 4, "frequency_cm-1": 53, "speed_km_per_s": 6.3, "lifetime_ps": 36, "percent_of_heat": 6.2}, {"branch": 3, "at": "q = (0, 0, 1/5)", "equivalent_wavevectors": 2, "frequency_cm-1": 60, "speed_km_per_s": 7.9, "lifetime_ps": 50, "percent_of_heat": 6.0}, {"branch": 1, "at": "q = (1/9, 0, 0)", "equivalent_wavevectors": 4, "frequency_cm-1": 33, "speed_km_per_s": 3.9, "lifetime_ps": 79, "percent_of_heat": 5.3}, {"branch": 1, "at": "q = (1/9, 0, 1/5)", "equivalent_wavevectors": 8, "frequency_cm-1": 42, "speed_km_per_s": 3.7, "lifetime_ps": 46, "percent_of_heat": 4.4}, {"branch": 1, "at": "q = (1/9, 1/9, 0)", "equivalent_wavevectors": 4, "frequency_cm-1": 32, "speed_km_per_s": 2.7, "lifetime_ps": 160, "percent_of_heat": 4.1}, {"branch": 1, "at": "q = (1/9, 1/9, 1/5)", "equivalent_wavevectors": 8, "frequency_cm-1": 43, "speed_km_per_s": 3.1, "lifetime_ps": 56, "percent_of_heat": 3.5}, {"branch": 3, "at": "q = (1/9, 0, 1/5)", "equivalent_wavevectors": 8, "frequency_cm-1": 80, "speed_km_per_s": 5.7, "lifetime_ps": 12, "percent_of_heat": 2.8}, {"branch": 2, "at": "q = (1/9, 0, 1/5)", "equivalent_wavevectors": 8, "frequency_cm-1": 52, "speed_km_per_s": 4.4, "lifetime_ps": 19, "percent_of_heat": 2.6}], "heat_capacity_weighted_anharmonic_linewidth_percent_of_frequency": 1.7, "cubic_forces_at_classical_thermal_displacements_percent_of_harmonic": 13, "four_phonon_percent_of_heat_carrying_phonons_scattering": 4, "tunnelling_percent_of_conductivity": 4}, "structure": {"cell": {"a": 4.565, "c": 8.905}, "sites": [["Mn", "2a", 0, 0, 0], ["Ga", "2a", 0, 0, 0.3319], ["Ta", "2a", 0, 0, 0.6653], ["O", "4c", 0.1912, 0.1912, 0.1617], ["O", "4c", 0.1933, 0.1933, 0.8374], ["O", "4c", 0.2044, 0.2044, 0.5012]], "relaxed_in": "r²SCAN+U (U = 1.7 eV on Mn)", "starting_structure": "a calculated one from the Alexandria database"}, "ground_state": {"method": "r²SCAN+U", "program": "dft", "energy_above_hull_meV_per_atom": 26, "magnetic_order": "antiferromagnetic"}, "notes_on_the_results": {"notes": ["The conductivity would be 4% higher without four-phonon scattering, and unchanged in the relaxation-time approximation.", "Our own correction for the longest sound waves, which phono3py's mesh samples poorly, gives 17% of the conductivity.", "The grains' walls are taken to scatter every phonon. The conductivity in grains includes 0.46 W/(m K) of tunnelling, which was calculated again with the walls' scattering added to the modes' widths. The values by axis within one grain include tunnelling.", "Tunnelling isn't calculated again for the mean values without four-phonon scattering and with one isotope of each element, but is held at 0.45 W/(m K).", "By the fitted force constants, the lowest optical mode at Γ is 77 cm⁻¹, moving the atoms mostly perpendicular to c, with 78% of its kinetic energy on Ta and 14% on Ga; and the lowest mode of the waves that double the cell, at Z, is 63 cm⁻¹, moving the atoms mostly perpendicular to c, with 66% of its kinetic energy on Ta, 14% on Ga and 11% on O. A mode can be low because its atoms are heavy, so these shares needn't show which atom is held most loosely.", "A separate calculation of its harmonic spectrum, by frozen waves, found no imaginary mode at its own wavevectors."]}, "run_times": {"this_property": ["Drawing of randomly displaced supercells: 2 s on 4 vCPUs (AMD EPYC).", "r²SCAN+U single point, 44 runs (spin-polarised): from 24 s (108 atoms, 6 k-points) to 3.9 min (180 atoms, 12 k-points) on 16 vCPUs, summing to 60 min.", "PBEsol+U single point (36 atoms, 32 k-points, spin-polarised): 21 s on 4 vCPUs (AMD EPYC).", "PBEsol+U single point, 2 runs (36 atoms, spin-polarised): 22 s (128 k-points) and 22 s (147 k-points) on 16 vCPUs (AMD EPYC).", "PBEsol+U relaxation (36 atoms, 75 k-points, spin-polarised, 5 steps): 27 s on 16 vCPUs (AMD EPYC).", "PBEsol+U single point with band energies, 2 runs (36 atoms, 147 k-points, spin-polarised): 21 s (bands at 3 k-points) and 36 s (bands at 38 k-points) on 16 vCPUs (AMD EPYC).", "PBEsol+U DFPT permittivity and Born charges with their ground state (36 atoms, 75 k-points, further k-points of its own for the field's response, spin-polarised): 1.9 min on 16 vCPUs (AMD EPYC).", "phono3py and FourPhonon, phonon Boltzmann transport with three-phonon scattering and randomly sampled four-phonon processes, after a fit of force constants to given forces (18 atoms, 405 three-phonon q-points): 3.1 min on 16 vCPUs (AMD EPYC).", "Together these used 18 vCPU-hours."]}}